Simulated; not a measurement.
{"formula": "V6MoCr5", "space_group": "Cmmm", "property": "orbital make-up of the electronic states", "method": {"name": "r²SCAN, with Löwdin's projections of the states", "program": "our DFT code", "known_error": "In our tests on 61 crystals, our DFT code and VASP agreed within 0.05 eV on a centre and 1 point on a share nine times in ten, but another choice of orbitals often changes a share by 10 to 60% of itself, and typically moves a centre by 0.1 eV, or by 0.3 for an early metal's d and 0.7 for a metal's p."}, "notes": ["Our DFT code projects the states on free atoms' orbitals, made orthogonal by Löwdin's method, and our own script averages over energy, so counts and shares are approximate.", "A shell's centre is the mean energy of the middle 80% of its filled states, over all its element's atoms, and its marks are the means around their 10% and 90% points. Its count includes its share of the bonds, so a formally empty shell has one too.", "Energies are from the Fermi level, and states are counted down to −17 eV. A shell may have gaps between its marks, so its centre is a mean and needn't be a level. Weight in a distant band can pull a mark far out, and the centre too.", "Densities of states are of both spins, and are converged to about 5%, except beside narrow peaks and in dips. Those at the Fermi level are averaged over about 0.1 eV, so beside a steep edge they take in its tail.", "The rest of the states lies in shells that aren't named, such as most elements' outer s, or in no orbital, as between the atoms. Most metals' empty p shells aren't projected on, so their neighbours' counts and shares take in part of that weight.", "The remaining notes are on the crystal's structure and ground state.", "r²SCAN puts the magnetic metals Cr, Fe and Co too low in energy beside many of their compounds, so one that has been made can seem unstable, most of all where that element is among its competing phases.", "r²SCAN can give a metal moments that are too large, or that the real one lacks, and can choose the wrong order."], "structure": {"cell": {"a": 4.188, "b": 12.595, "c": 5.929}, "sites": [["V", "4k", 0, 0, 0.2543], ["V", "8n", 0, 0.3321, 0.2529], ["Mo", "2b", 0.5, 0, 0], ["Cr", "2c", 0.5, 0, 0.5], ["Cr", "4i", 0, 0.1702, 0], ["Cr", "4j", 0, 0.167, 0.5]], "relaxed_in": "r²SCAN", "starting_structure": "a calculated one from the Alexandria database"}, "values": {"filled_shells": {"V 3d": {"electrons_per_atom": 3.9, "centre_eV": -1.58, "lower_mark_eV": -3.2, "upper_mark_eV": -0.3}, "Mo 4d": {"electrons_per_atom": 5.5, "centre_eV": -2.14, "lower_mark_eV": -3.7, "upper_mark_eV": -0.5}, "Cr 3d": {"electrons_per_atom": 5.2, "centre_eV": -1.62, "lower_mark_eV": -3.2, "upper_mark_eV": -0.4}}, "states_at_the_fermi_level_per_eV_per_atom": 1.04, "mean_states_per_eV_per_atom_in_ranges_from_the_fermi_level": {"−1.5 to 0 eV": 1.62, "−0.3 to 0 eV": 1.31, "0 to 0.3 eV": 0.81, "0 to 1.5 eV": 0.48}, "shares_at_the_fermi_level_percent": {"V 3d": 46, "Cr 3d": 35, "Mo 4d": 5, "the rest": 14}, "states_at_the_fermi_level_per_eV_per_atom_of_its_element": {"V 3d": 0.95, "Mo 4d": 0.65, "Cr 3d": 0.87}}, "ground_state": {"method": "r²SCAN", "program": "our DFT code", "energy_above_hull_meV_per_atom": 56, "magnetic_order": "ferrimagnetic"}, "notes_on_the_results": {"notes": ["Within 1.5 eV of the Fermi level the density of states, per eV and atom and averaged over about 0.1 eV, is highest (1.95) at −0.90 eV. Within 1.5 eV of the Fermi level it is lowest (0.29) at +1.15 eV."]}, "run_times": {"this_property": ["Our DFT code, r²SCAN single point with density of states (12 atoms, 486 k-points, 3,179-point k-mesh for the density of states, spin-polarised): 1.9 min on 16 vCPUs (AMD EPYC)."]}}